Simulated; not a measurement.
{"formula": "LiNbO3", "space_group": "R3c", "property": "Seebeck coefficient against doping and temperature", "of": {"carriers": "electrons"}, "method": {"name": "Boltzmann equation at a constant relaxation time, on HSE06's bands with spin–orbit coupling, as our own script fitted them to its levels and r²SCAN's", "program": "The DFT code and BoltzTraP2 26.3.1", "known_error": "In our only tests with gaps over 1 eV in r²SCAN, on three oxides and TiCoSb, whose gaps reach 2.2 eV, it fell short of all 14 measured coefficients, typically by a third."}, "notes": ["BoltzTraP2 interpolated the bands from 343 k-points that symmetry leaves distinct, and misses further points near the edges by about 1 meV.", "Each mass is that of one parabolic band with as many electrons and the same conductivity or Seebeck coefficient.", "The values without an axis are for grains of all orientations side by side.", "While one sign of carrier conducts, the coefficient depends on how the relaxation time changes with energy, and not on its length. The second set of values has scattering in proportion to the density of states, which in doped crystals missed measurements by more, nearly always falling short, and sometimes had the wrong sign.", "Doping only moves the Fermi level in the static crystal's bands, which is crude at 10²¹ per cm³. Phonon drag and polarons are left out, and whether the crystal can be so doped or so heated isn't calculated.", "The remaining notes are on the crystal's structure and ground state.", "In a wide-gap oxide of Ti, V, Nb, Ta, Mo or W, the gap in r²SCAN is typically 0 to 15% below the measured edge of absorption, by our tests."], "caution": "Some of these results are doubtful; see the notes after them.", "values": {"net_doping_per_cm3": [1e+18, 1e+19, 1e+20, 1e+21], "seebeck_coefficient_microvolt_per_K": {"300 K": [-721, -523, -329, -161], "600 K": [-814, -616, -418, -225], "900 K": [-850, -652, -453, -256]}, "seebeck_coefficient_with_scattering_by_density_of_states_microvolt_per_K": {"300 K": [-617, -420, -230, -92], "600 K": [-750, -551, -355, -178], "900 K": [-813, -615, -418, -228]}, "seebeck_coefficient_by_axis_microvolt_per_K": {"a": {"300 K": [-716, -518, -325, -155], "600 K": [-808, -610, -412, -219], "900 K": [-844, -646, -447, -250]}, "c": {"300 K": [-727, -529, -336, -167], "600 K": [-822, -624, -426, -232], "900 K": [-857, -658, -460, -262]}}, "conductivity_over_relaxation_time_1e18_per_ohm_m_s": {"300 K": [0.019, 0.19, 1.9, 17], "600 K": [0.015, 0.15, 1.5, 14], "900 K": [0.013, 0.13, 1.3, 12]}, "conductivity_over_relaxation_time_by_axis_1e18_per_ohm_m_s": {"a": {"300 K": [0.016, 0.16, 1.6, 14], "600 K": [0.012, 0.12, 1.2, 12], "900 K": [0.01, 0.1, 1.0, 9.8]}, "c": {"300 K": [0.024, 0.24, 2.4, 22], "600 K": [0.02, 0.2, 2.0, 20], "900 K": [0.018, 0.18, 1.8, 17]}}, "fermi_level_above_the_conduction_band_bottom_eV": {"300 K": [-0.15, -0.08, -0.02, 0.05], "600 K": [-0.36, -0.24, -0.12, 0.01], "900 K": [-0.6, -0.42, -0.24, -0.05]}, "conductivity_mass_in_electron_masses": {"300 K": [1.5, 1.5, 1.5, 1.7], "600 K": [1.9, 1.9, 1.9, 2.0], "900 K": [2.2, 2.2, 2.2, 2.3]}, "seebeck_mass_in_electron_masses": {"300 K": [5.8, 5.8, 6.0, 6.7], "600 K": [6.0, 6.0, 6.0, 5.9], "900 K": [5.3, 5.3, 5.3, 5.1]}, "highest_power_factor_over_relaxation_time_1e10_W_per_m_K2_s": {"300 K": 43, "600 K": 73, "900 K": 81}, "doping_at_that_power_factor_per_cm3": {"300 K": 1e+21, "600 K": 1e+21, "900 K": 1e+21}, "seebeck_coefficient_at_that_power_factor_microvolt_per_K": {"300 K": -161, "600 K": -225, "900 K": -256}, "gap_of_these_bands_eV": 4.99}, "structure": {"cell": {"a": 5.138, "c": 13.885}, "sites": [["Li", "6a", 0, 0, 0], ["Nb", "6a", 0, 0, 0.218], ["O", "18b", 0.0448, 0.3436, 0.281]], "relaxed_in": "r²SCAN", "starting_structure": "a measured one from the Crystallography Open Database"}, "ground_state": {"method": "r²SCAN", "program": "dft", "energy_above_hull_meV_per_atom": 0, "magnetic_order": "none"}, "notes_on_the_results": {"notes": ["The bands are r²SCAN's, corrected by a fit to HSE06's own levels at 51 k-points. Near the edges the fit misses a point that is left out of it by about 2 meV, on average.", "The bands have a gap of 4.99 eV, against a gap of 3.96 eV in r²SCAN with spin–orbit coupling.", "Within 0.3 eV of their bottom, the conduction bands have minima at a point near k = (0.24, 0.38, 1) (6 valleys, with one spin), at a point near k = (0, 0.14, 0.14) (one valley, with one spin, 0.03 eV higher), at a point near k = (0.24, 0.38, 1) (6 valleys, with one spin, 0.06 eV higher), at Γ (one valley, with one spin, 0.08 eV higher) and further off at other points. Here k is in the reciprocal axes of the conventional cell. Valleys with a barrier of under 15 meV between them count as one. Where the coupling parts the spins, a valley that is named for a point may lie beside it.", "The highest power factor is sought among the dopings of 10¹⁷ to 10²¹ per cm³ that give the coefficient the carriers' own sign, and leave the Fermi level within 0.5 eV of the gap. At 300, 600 and 900 K it is still rising at one of those limits."]}, "run_times": {"this_property": ["r²SCAN+SOC single point with band energies, 4 runs (10 atoms, 108 k-points): from 11 s (bands at 49 k-points) to 37 s (bands at 130 k-points) on 16 vCPUs (AMD EPYC), summing to 97 s.", "r²SCAN+SOC single point with band energies, 2 runs (10 atoms, 108 k-points): 31 s (bands at 17 k-points) and 47 s (bands at 13 k-points) on 4 vCPUs.", "Gaussian-process model of a hybrid's correction to the bands, 3 runs: 4 to 5 s each on 4 vCPUs (AMD EPYC), summing to 14 s.", "HSE06+SOC single point with band energies, 2 runs (10 atoms, 4×4×4 k-mesh, light settings): 5.0 min (bands at 21 k-points) and 7.2 min (bands at 17 k-points) on 16 vCPUs.", "BoltzTraP2, band interpolation and Boltzmann transport (10 atoms, 24 bands, 343 irreducible k-points): 19 s on 4 vCPUs (AMD EPYC).", "BoltzTraP2, band interpolation and search for valleys (10 atoms, 24 bands, 343 irreducible k-points): 6 s on 4 vCPUs (AMD EPYC).", "Together these used 3.8 vCPU-hours."]}}